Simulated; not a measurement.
{"formula": "SeICl", "space_group": "P1", "property": "orbital make-up of the electronic states", "method": {"name": "r²SCAN+rVV10, with Löwdin's projections of the states", "program": "our DFT code", "known_error": "In our tests on 61 crystals, our DFT code and VASP agreed within 0.05 eV on a centre and 1 point on a share nine times in ten, but another choice of orbitals often changes a share by 10 to 60% of itself, and typically moves a centre by 0.1 eV, or by 0.3 for an early metal's d and 0.7 for a metal's p."}, "notes": ["Our DFT code projects the states on free atoms' orbitals, made orthogonal by Löwdin's method, and our own script averages over energy, so counts and shares are approximate.", "A shell's centre is the mean energy of the middle 80% of its filled states, over all its element's atoms, and its marks are the means around their 10% and 90% points. Its count includes its share of the bonds, so a formally empty shell has one too.", "Energies are from the valence-band top, and states are counted down to −17 eV. A shell may have gaps between its marks, so its centre is a mean and needn't be a level. Weight in a distant band can pull a mark far out, and the centre too.", "The shares of the highest filled and the lowest empty state are means over any states that are degenerate with them. Those within 0.3 eV can differ, since a flatter band nearby can outweigh that state.", "The rest of the states lies in shells that aren't named, such as most elements' outer s, or in no orbital, as between the atoms.", "These states are calculated without spin–orbit coupling, which would split I 5p and Se 4p."], "caution": "The crystal's structure or ground state is in some doubt; see the notes after the results.", "structure": {"cell": {"a": 5.619, "b": 6.479, "c": 5.993, "alpha": 81.5, "beta": 86.54, "gamma": 86.28}, "sites": [["Se", "1a", 0, 0, 0], ["Se", "1a", 0.1476, 0.3192, 0.0653], ["I", "1a", 0.239, 0.5446, 0.6745], ["I", "1a", 0.7592, 0.5326, 0.1685], ["Cl", "1a", 0.3658, 0.811, 0.2798], ["Cl", "1a", 0.7169, 0.1221, 0.769]], "relaxed_in": "r²SCAN+rVV10", "starting_structure": "a calculated one from the Open Quantum Materials Database"}, "values": {"filled_shells": {"Se 4p": {"electrons_per_atom": 3.8, "centre_eV": null, "lower_mark_eV": null, "upper_mark_eV": -0.5}, "I 5p": {"electrons_per_atom": 4.9, "centre_eV": -2.09, "lower_mark_eV": -5.1, "upper_mark_eV": -0.8}, "Cl 3p": {"electrons_per_atom": 5.3, "centre_eV": -2.84, "lower_mark_eV": -5.2, "upper_mark_eV": -1.3}}, "shares_within_0.3_eV_of_the_valence_band_top_percent": {"Se 4p": 54, "I 5p": 24, "Cl 3p": 20, "the rest": 2}, "shares_within_0.3_eV_of_the_conduction_band_bottom_percent": {"I 5p": 45, "Se 4p": 31, "Cl 3p": 13, "the rest": 10}, "shares_of_the_highest_filled_state_percent": {"Se 4p": 50, "I 5p": 29, "Cl 3p": 20, "the rest": 1}, "shares_of_the_lowest_empty_state_percent": {"I 5p": 45, "Se 4p": 31, "Cl 3p": 12, "the rest": 12}}, "ground_state": {"method": "r²SCAN+rVV10", "program": "our DFT code", "energy_above_hull_meV_per_atom": 50, "magnetic_order": "none"}, "notes_on_the_results": {"notes": ["Part of Se 4p lies far down, among the s bands, which pull its lower mark down to −8.5 eV, and can pull its centre too, which comes out at −3.69 eV, so neither is given as a value.", "The remaining notes are on the crystal's structure and ground state.", "At its size, the gap in r²SCAN+rVV10 is typically 20 to 40% too narrow, by our tests, and can be under half the real one."]}, "run_times": {"this_property": ["Our DFT code, r²SCAN+rVV10 single point with density of states (6 atoms, 100 k-points, 900-point k-mesh for the density of states): 44 s on 16 vCPUs (Intel Xeon)."]}}